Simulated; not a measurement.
{"series": "OC(O)CHCO*, on the clean faces of conductors", "what_changes": "the face", "about": "These values are gathered from the members' own records, and the series may have further members that aren't given here. A pair of members is compared in the methods that have both. The methods disagree on it if two put it in opposite orders, each by more than any stated margin, and it's otherwise too close to tell if one is within that margin. Signs are counted likewise. A percentage is null where the mean size is within the margin. Agreement between methods doesn't show that they're right.", "quantities": [{"quantity": "the energy of 3 H2O(g) + 3 CH4(g) → OC(O)CHCO* + 8.5 H2(g), in eV", "methods_and_checks": ["Plane-wave PAW DFT. rev-vdW-DF2 made the structures and vibrations, from starts that learned potentials proposed, and r²SCAN+rVV10, optB88-vdW and RPBE are single points on those structures. optB88-vdW is close kin to rev-vdW-DF2, so their agreement shows little, and RPBE has no dispersion, so it binds large fragments too weakly. A star marks what is adsorbed. Each fragment is alone in its cell on a clean face, where a film that grows is crowded and rough. Energies are electronic, with no zero-point energy unless they say so. Against 9 binding energies of H, O and small molecules on Ru, Rh and Ir, derived from measurements, the mean absolute error was 0.33 eV (29% of the mean size) in rev-vdW-DF2, 0.49 (43%) in r²SCAN+rVV10, 0.33 (29%) in optB88-vdW and 0.29 (25%) in RPBE. In rev-vdW-DF2, all of them were too strong. RPBE's error is mostly that of NH₃ and two alkanes, which it binds too weakly or not at all. In rev-vdW-DF2, 7 differences between them of over 0.2 eV (0.61 on average) were 25% off, and 100% had the right sign. So rev-vdW-DF2 missed our pass mark (0.2 eV and 25%, with differences under 50% off and 85% right in sign). Trends between faces are barely tested. No measured case had a halogen, a precursor or a large ligand, or was on Mo or a compound."], "members": [{"member": "Pt(111)", "rev-vdW-DF2": 5.01, "r²SCAN+rVV10": 5.44, "optB88-vdW": 4.85, "RPBE": 6.52}, {"member": "Rh(100)", "rev-vdW-DF2": 3.51, "r²SCAN+rVV10": 3.65, "optB88-vdW": 3.41, "RPBE": 5.61}], "agreement": {"margin": 0.05, "all methods but RPBE": {"on_each_member's_sign": {"agree": 2, "disagree": 0}, "on_each_pair's_order": {"agree": 1, "disagree": 0}}, "all methods": {"on_each_member's_sign": {"agree": 2, "disagree": 0}, "on_each_pair's_order": {"agree": 1, "disagree": 0}}, "r²SCAN+rVV10 against rev-vdW-DF2": {"on_each_member's_sign": {"agree": 2, "disagree": 0}, "on_each_pair's_order": {"agree": 1, "disagree": 0}, "mean_difference": 0.285, "mean_absolute_difference_as_percent_of_the_mean_size": 6.7, "mean_absolute_difference_in_changes_between_members_as_percent_of_their_mean_size": 19.3}, "optB88-vdW against rev-vdW-DF2": {"on_each_member's_sign": {"agree": 2, "disagree": 0}, "on_each_pair's_order": {"agree": 1, "disagree": 0}, "mean_difference": -0.13, "mean_absolute_difference_as_percent_of_the_mean_size": 3.1, "mean_absolute_difference_in_changes_between_members_as_percent_of_their_mean_size": 4.0}, "RPBE against rev-vdW-DF2": {"on_each_member's_sign": {"agree": 2, "disagree": 0}, "on_each_pair's_order": {"agree": 1, "disagree": 0}, "mean_difference": 1.81, "mean_absolute_difference_as_percent_of_the_mean_size": 42.4, "mean_absolute_difference_in_changes_between_members_as_percent_of_their_mean_size": 39.3}}}]}